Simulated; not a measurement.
{"formula": "CeUO4", "space_group": "R-3m", "property": "band gap", "method": {"name": "HSE06, without phonons or spin–orbit coupling", "program": "dft", "known_error": "We have no test on such magnets, and in our tests on four magnetic dioxides of actinides HSE06 missed the measured gap by 0.3 eV on average."}, "notes": ["Whether the gap is direct is judged in the zone of the magnetic cell, which is twice as large as the crystal's primitive cell and folds its bands.", "HSE06 with spin–orbit coupling isn't set up here for magnets.", "Spin–orbit coupling, which is left out, splits a partly filled f shell, and may change this gap markedly.", "The remaining notes are on the crystal's structure and ground state.", "The ground state's moments on uranium are the spins alone, without the orbital moments that spin–orbit coupling brings. The real moments on uranium, and their order, may be quite different, or they may vanish.", "An order of f orbitals can distort a crystal far more here than it really does.", "The ground state's two gaps alone don't show whether spin–orbit coupling has inverted the bands.", "r²SCAN+U can choose the wrong magnetic order, or give one to a crystal that really has none."], "caution": "The crystal's structure or ground state is in some doubt; see the notes after the results.", "values": {"band_gap_eV": 1.58, "gap_type": "indirect", "least_direct_gap_eV": 1.66, "band_gap_with_spin_orbit_eV": null, "sizes_of_the_largest_moments_within_atomic_spheres_μB": {"Ce": 0.93, "U": 0.89}}, "structure": {"cell": {"a": 3.92, "c": 18.588}, "sites": [["Ce", "3a", 0, 0, 0], ["U", "3b", 0, 0, 0.5], ["O", "6c", 0, 0, 0.1334], ["O", "6c", 0, 0, 0.3841]], "relaxed_in": "r²SCAN+U (U = 1 eV on Ce and 1 eV on uranium)", "starting_structure": "a calculated one from the Alexandria database"}, "ground_state": {"method": "r²SCAN+U", "program": "dft", "energy_above_hull_meV_per_atom": 0, "band_gap_eV": 0.23, "band_gap_with_spin_orbit_eV": 0.13, "magnetic_order": "antiferromagnetic"}, "notes_on_the_results": {"notes": ["The remaining notes are on the crystal's structure and ground state.", "An order of the f orbitals strains the crystal by up to 1.8% and shifts atoms by up to 0.02 Å, which is averaged out in the structure that is given."]}, "run_times": {"this_property": ["HSE06 single point with band energies, 3 runs (12 atoms, 48 k-points, spin-polarised): from 7.6 min (bands at 5 k-points) to 14 min (bands at 7 k-points) on 16 vCPUs, summing to 35 min.", "PBEsol+U single point, with its SCF unconverged, 2 runs (12 atoms, 16 k-points, spin-polarised): 43 to 96 s each on 4 vCPUs (Intel Xeon).", "PBEsol+U single point, 2 runs (12 atoms, 16 k-points, spin-polarised): 22 s to 3.0 min each on 4 vCPUs (Intel Xeon).", "PBEsol+U search for the lowest filling of the orbitals (12 atoms, 16 k-points, spin-polarised, light settings): 3.1 min on 4 vCPUs (Intel Xeon).", "Together these used 9.9 vCPU-hours."]}}